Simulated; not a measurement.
{"formula": "Sc3In", "space_group": "P6_3/mmc", "property": "relaxed structure and ground state", "method": {"name": "revPBE+D3", "program": "dft", "in_general": "The crystal is relaxed with density functional theory in a plane-wave PAW code, using revPBE+D3, with spin. That is revPBE, a GGA functional, with the D3(BJ) correction for dispersion forces. DFT starts from a learned potential's guess (PET-MAD or PET-OMat) where that lies near the starting structure, and from the starting structure too where the guess goes far. A few collinear magnetic orders are tried wherever a moment survives, and the relaxation keeps the starting symmetry unless such an order lowers it. All this is at 0 K, for perfectly ordered crystals, without zero-point energy, spin–orbit coupling or a Hubbard U."}, "caution": "Some of these results are doubtful; see the notes after them.", "values": {"volume_Å3_per_atom": 21.94, "density_g_per_cm3": 4.72, "formation_energy_eV_per_atom": -0.349, "band_gap_eV": 0.0, "magnetic_order": "ferromagnetic", "net_spin_moment_μB_per_formula_unit": 1.53, "largest_atomic_spin_moment_μB": 0.36}, "structure": {"cell": {"a": 6.291, "c": 5.122}, "sites": [["Sc", "6h", 0.8314, 0.6628, 0.25], ["In", "2c", "1/3", "2/3", 0.25]], "relaxed_in": "revPBE+D3", "starting_structure": "a measured one from the Crystallography Open Database", "before_relaxation": {"space_group": "P6_3/mmc", "cell": {"a": 6.421, "c": 5.183}, "sites": [["Sc", "6h", 0.833, 0.666, 0.25], ["In", "2c", "1/3", "2/3", 0.25]]}}, "measured": ["Measured at an unlisted temperature: a = 6.421 Å and c = 5.183 Å (Compton and Matthias, Acta Crystallographica 15, 94, 1962; COD 2310365). The relaxed volume is 5.1% smaller. In the measured cell, the relaxed fractional coordinates put every atom within 0.02 Å of its measured place."], "notes_on_the_results": {"notes": ["Relaxed Sc₃In: space group P6_3/mmc, 8 atoms in the primitive cell, 21.94 Å³ per atom, 4.72 g/cm³", "Neighbours: Sc has 8 Sc (2 at 3.11, 4 at 3.15 and 2 at 3.18 Å) and 4 In (2 at 3.13 and 2 at 3.15 Å) [anticuboctahedron]. In has 12 Sc (6 at 3.13 and 6 at 3.15 Å) [anticuboctahedron].", "Formation energy: −0.349 eV per atom, from hcp Sc (space group P6_3/mmc) and fcc In (space group Fm-3m, not its usual form).", "Magnetism: ferromagnetic, with a net moment of 1.53 μB per formula unit (μ₀M = 0.204 T). The moments within atomic spheres, whose radii are about 0.4 of each atom's shortest bond and so grow with it, are Sc 0.36 μB. DFT often gives a metal weak moments that the real one lacks, so these may not be real.", "This is the lowest state found from ten collinear starts. On the structure relaxed from parallel spins, rougher runs with fewer k-points give the states these energies in meV per Sc, by the share of Sc–Sc pairs that are opposed: parallel, 0; half at 3.15 Å, 2/3 at 3.18 Å and half at 4.43 Å (0.3 μB on Sc), +5.0; half at 3.15 Å, none at 3.18 Å and half at 4.43 Å (0.2 μB on Sc), +6.2; 1/3 at 3.15 Å, 2/3 at 3.18 Å and 1/3 at 4.43 Å, +7.0. With each relaxed and with the full k-points, the best other state lies 5.3 meV per Sc higher. The list leaves out further states, from +10.9 up.", "Band gap (revPBE+D3): none, so it is a metal. The density of states at the Fermi level, averaged over about 0.1 eV, is 1.03 per eV per atom. Its spin polarisation is 48%, in favour of the majority spin."]}, "run_times": {"this_calculation": ["revPBE+D3 single point, 11 runs: from 5 s (8 atoms, 252 k-points, light settings) to 21 s (16 atoms, 126 k-points, spin-polarised, light settings) on 4 vCPUs (AMD EPYC), summing to 2.3 min.", "revPBE+D3 single point, 2 runs (16 atoms, spin-polarised): 10 s (144 k-points, light settings) and 26 s (384 k-points) on 16 vCPUs (AMD EPYC).", "revPBE+D3 relaxation (8 atoms, 252 k-points, spin-polarised, 6 steps): 19 s on 4 vCPUs (AMD EPYC).", "revPBE+D3 relaxation (16 atoms, 384 k-points, spin-polarised, 4 steps): 29 s on 16 vCPUs (AMD EPYC).", "revPBE+D3 single point, 2 runs (8 atoms, 252 k-points, spin-polarised, light settings): 13 to 14 s each on 4 vCPUs (AMD EPYC).", "revPBE+D3 single point with band energies (8 atoms, 768 k-points, bands at 136 k-points, spin-polarised): 21 s on 16 vCPUs (AMD EPYC).", "s-dftd3, D3 dispersion energies at several volumes (8 atoms): 1 s on 4 vCPUs (Intel Xeon).", "Together these used 35 vCPU-minutes."]}}